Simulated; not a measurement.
{"formula": "Cu2InSeS2", "space_group": "Cc", "property": "surface energy and work function", "of": {"face": "(1 1 0)", "terminations": ["Cu, with S at 0.41 Å and Cu at 0.90 Å beneath it as cut", "S, with CuSe at 0.89 Å beneath it as cut"]}, "method": {"name": "r²SCAN on a slab", "program": "dft", "known_error": "In our r²SCAN tests, work functions were 0.2 eV too low on average and up to 0.7 (37 faces of 16 crystals), and five elements' mean surface energies within 21% of measurement; compounds' are untested."}, "notes": ["The surface stress is rough: in our test on one face of a metal, it went from 0.8 to 1.9 N/m with the mesh and the thickness.", "The cut breaks 6.7 Cu–S (2.27 to 2.28 Å) and 4.5 Cu–Se (2.46 Å) bonds per nm², for the two new faces together.", "The slab's two sides differ, so its energy and stress are their means, and any pair of numbers is in the order of the terminations.", "The slab is bare and stoichiometric. A learned potential (PET-OMat) chose its cut and starting positions, from which r²SCAN relaxed it, with its middle held. A reconstruction may have been missed, and no other thickness was tried."], "caution": "Some of these results are doubtful; see the notes after them.", "values": {"mean_surface_energy_J_per_m2": 0.49, "work_function_eV": [5.28, 5.95], "mean_tensile_surface_stress_averaged_over_directions_N_per_m": 0.0, "outer_atoms_move_out_from_slab_middle_A": [{"Cu": -0.74}, {"S": -0.25}]}, "structure": {"cell": {"a": 6.768, "b": 11.642, "c": 6.7, "beta": 109.25}, "sites": [["Cu", "4a", 0, 0.08, 0], ["Cu", "4a", 0.0382, 0.2371, 0.504], ["In", "4a", 0.0371, 0.4038, 0.0251], ["Se", "4a", 0.3832, 0.0958, 0.115], ["S", "4a", 0.3897, 0.2669, 0.6448], ["S", "4a", 0.4232, 0.417, 0.1442]], "relaxed_in": "r²SCAN", "starting_structure": "a calculated one from the Open Quantum Materials Database", "slab": {"atoms": 24, "thickness_A": 11.2, "surface_cell": {"a": 6.7, "b": 6.73, "gamma": 80.5}}}, "ground_state": {"method": "r²SCAN", "program": "dft", "energy_above_hull_meV_per_atom": 5, "magnetic_order": "none"}, "notes_on_the_results": {"notes": ["Relaxing moves Cu atoms by up to 1.2 Å, so the values are of a face that has rearranged, and may no longer end as it was cut.", "Another cut of this face gives 0.55 J/m², as the mean of its two sides."]}, "run_times": {"this_property": ["The learned potential PET-OMat, first guess at the structure, which DFT may not use (12 atoms): 12 s on 4 vCPUs (Intel Xeon).", "The learned potential PET-OMat, screening and relaxations of candidate slabs, 3 runs (at most 112 atoms): from 71 s (1 face) to 6.8 min (14 faces) on 16 vCPUs (AMD EPYC), summing to 9.8 min.", "r²SCAN relaxation in a fixed cell, 6 runs (cell with vacuum): from 38 s (24 atoms, 36 k-points, 5 steps) to 2.5 min (48 atoms, 20 k-points, 9 steps) on 16 vCPUs (AMD EPYC), summing to 6.2 min.", "r²SCAN single point, 10 runs: from 30 s (12 atoms, 891 k-points) to 5.0 min (48 atoms, 42 k-points, cell with vacuum) on 16 vCPUs, summing to 16 min.", "Together these used 8.5 vCPU-hours.", "These runs were for 6 cuts of its faces together."]}}